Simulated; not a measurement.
{"formula": "C28H22N4O2", "space_group": "P-1", "property": "band gap under pressure", "method": {"name": "r²SCAN+rVV10, from cells of slightly less and more volume with the shape and atoms relaxed, at 0 K", "program": "dft", "known_error": "In our tests of r²SCAN on nine mostly stiff crystals without moments, the gap's dE/d ln V was on average 1.0 eV from the measured one and its dE/dP 7 meV per GPa, though a soft crystal's error per GPa can be many times that."}, "notes": ["Its molecules, chains or layers are only weakly bound to one another, so the modulus, and any slope per GPa, is rough.", "The remaining notes are on the crystal's structure and ground state.", "In a crystal of molecules, the gap in r²SCAN+rVV10 was typically 35 to 45% narrower than by G₀W₀ in our tests."], "structure": {"cell": {"a": 5.413, "b": 7.608, "c": 12.926, "alpha": 93.57, "beta": 94.08, "gamma": 89.73}, "sites": [["C", "2i", -0.0006, 0.2455, 0.041], ["C", "2i", 0.0231, 0.1248, 0.3612], ["C", "2i", 0.0271, 0.1801, 0.2524], ["C", "2i", 0.1759, 0.8783, 0.8138], ["C", "2i", 0.1896, 0.8461, 0.9183], ["C", "2i", 0.2021, 0.3035, 0.1061], ["C", "2i", 0.2176, 0.2714, 0.2111], ["C", "2i", 0.2457, 0.4224, 0.6805], ["C", "2i", 0.2584, 0.3845, 0.7845], ["C", "2i", 0.3586, 0.7716, 0.2373], ["C", "2i", 0.3695, 0.7323, 0.3411], ["C", "2i", 0.4334, 0.3661, 0.6179], ["C", "2i", 0.428, 0.4226, 0.51], ["C", "2i", 0.4566, 0.2883, 0.8257], ["H", "2i", 0.0111, 0.7297, 0.0409], ["H", "2i", 0.0907, 0.4973, 0.6484], ["H", "2i", 0.1137, 0.4326, 0.8327], ["H", "2i", 0.1603, 0.1479, 0.5121], ["H", "2i", 0.2042, 0.8479, 0.206], ["H", "2i", 0.2227, 0.7758, 0.3895], ["H", "2i", 0.3203, 0.9509, 0.7815], ["H", "2i", 0.3474, 0.8939, 0.9683], ["H", "2i", 0.3508, 0.3753, 0.0758], ["H", "2i", 0.3768, 0.3178, 0.2601], ["H", "2i", 0.4664, 0.2593, 0.907], ["O", "2i", 0.1111, -0.0016, 0.6201], ["N", "2i", 0.1651, 0.2058, 0.4422], ["N", "2i", 0.3002, 0.3501, 0.4302]], "relaxed_in": "r²SCAN+rVV10", "starting_structure": "a measured one from the Crystallography Open Database"}, "values": {"gap_slope_with_pressure_meV_per_GPa": -89.6, "gap_slope_with_log_volume_eV": 1.04, "least_direct_gap_slope_with_log_volume_eV": 1.07, "hydrostatic_bulk_modulus_GPa": 11.6}, "ground_state": {"method": "r²SCAN+rVV10", "program": "dft", "energy_above_hull_meV_per_atom": 229, "band_gap_eV": 2.69, "magnetic_order": "none"}, "notes_on_the_results": {"notes": ["With 2% less and more volume (steps of 0.02 in ln V), and the shape and atoms relaxed, the pressure changes by +0.26 and −0.21 GPa, which is a bulk modulus of 11.6 GPa. Each 1% of volume changes a by 0.54%, b by 0.10% and c by 0.38%, and the angles too.", "The r²SCAN+rVV10 gap changes by −22 meV when squeezed and by +20 meV when stretched, so dE/d ln V is 1.04 eV and dE/dP is −89.6 meV per GPa.", "The least direct gap changes by −22 meV when squeezed and by +20 meV when stretched, so its dE/d ln V is 1.07 eV and its dE/dP is −91.5 meV per GPa."]}, "run_times": {"this_property": ["r²SCAN+rVV10 relaxation in a fixed cell, 11 runs (56 atoms, 80 k-points): from 40 s (1 step) to 2.2 min (8 steps) on 16 vCPUs, summing to 16 min.", "r²SCAN+rVV10 single point with band energies, 3 runs (56 atoms, 20 k-points): from 21 s (bands at 35 k-points) to 23 s (bands at 45 k-points) on 16 vCPUs (Intel Xeon), summing to 67 s.", "Together these used 4.4 vCPU-hours."]}}